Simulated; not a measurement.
{"formula": "Cu6SnWSe8", "space_group": "F-43m", "property": "point defect", "of": {"defect": "Sb on Sn's site"}, "method": {"name": "HSE06 supercell at one k-point, with the atoms held where r²SCAN left them after a search in PBEsol, and corrected for its size", "program": "VASP 6.6.1, with our DFT code for the band gap and the permittivities, and pydefect 0.10.1 for the correction"}, "notes": ["Charges from +1 to −1 were calculated, in a supercell of 64 atoms whose images lie 11.3 Å apart. There, at one mean-value k-point, away from Γ, VASP relaxed eleven defect structures with PBEsol, and then, with r²SCAN, the best at each charge that the defect held. A relaxation stops, often at its first step in the second functional, once it is predicted to gain under 4 meV more in the first or 8 meV in the second, and that gain is counted. One that runs out of steps may have up to 50 meV left. The size correction (after Kumagai and Oba) uses a static permittivity of 9.5, from our DFT code's perturbation theory with r²SCAN. That functional gives this crystal a direct gap of only 0.38 eV, so the permittivity is a rough one, from a coarse k-mesh that avoids the points of high symmetry.", "Only the nearest neighbours are listed, so longer bonds may be left out.", "The remaining notes are on the crystal's structure and ground state.", "r²SCAN puts Cu's and Ag's filled d levels too high, so such a compound's gap is typically 0.6 to 1.1 eV too narrow, and can close."], "caution": "Some of these results are doubtful; see the notes after them.", "structure": {"cell": {"a": 11.293}, "sites": [["Cu", "24f", 0.2468, 0, 0], ["Sn", "4c", 0.25, 0.25, 0.25], ["W", "4a", 0, 0, 0], ["Se", "16e", 0.3816, 0.3816, 0.3816], ["Se", "16e", 0.8775, 0.8775, 0.8775]], "relaxed_in": "r²SCAN", "starting_structure": "a calculated one from the Open Quantum Materials Database"}, "values": {"host_band_gap_eV": 1.05, "stable_charges": [1, 0], "transition_levels": [{"charges": "+1/0", "above_valence_band_eV": 0.84, "below_conduction_band_eV": 0.21}]}, "ground_state": {"method": "r²SCAN", "program": "our DFT code", "energy_above_hull_meV_per_atom": 0, "magnetic_order": "none"}, "notes_on_the_results": {"notes": ["VASP then ran HSE06 on three of the defect's structures and on the perfect cell, with the atoms held. Those are the states that were stable in r²SCAN or might become so, and the hybrid hasn't tested any other charge. The valence-band top is the perfect cell's highest level, moved by r²SCAN's step from its k-point to the true top, and the gap of 1.1 eV is HSE06's by our DFT code. These values leave out spin–orbit coupling, which narrows the ground state's gap by 0.03 eV.", "As the Fermi level rises through the gap, the defect's charge goes from +1 to 0. (+1/0) lies 0.84 eV above the valence-band top and 0.21 eV below the conduction-band bottom. No negative state was found to be stable in the gap (though the crossing (0/−1) lies only 0.17 eV inside the conduction band).", "Counting from the valence-band top, the study from r²SCAN's energies, in the same gap, has (+1/0) at 0.80 eV. Not all of that study's levels are settled.", "At a charge of +1, it has 4 Se at 2.59 Å, where Sn had 4 Se at 2.57 Å. At a charge of 0, with one unpaired electron and 71% of the atoms' spin on four Se and one Sb, it has 4 Se at 2.65 to 2.69 Å, where Sn had 4 Se at 2.57 Å.", "Not every starting structure settled in the search for a distortion that traps an electron at a charge of +1, so a lower state at a charge of 0 may have been missed.", "The remaining notes are on the crystal's structure and ground state.", "The ground state's band edges weren't searched for again with spin–orbit coupling, so its gap with that may be too wide."], "on_the_method": {"known_error": "Twenty donors' levels were 0.13 eV from measured ones on average, but the eight deeper than 0.1 eV were 0.3 off and the worst 1.2."}}, "run_times": {"this_property": ["Our DFT code, r²SCAN single point (16 atoms, 3×3×3 k-mesh): 7 s on 4 vCPUs (AMD EPYC).", "Our DFT code, HSE06 single point (16 atoms, 4×4×4 k-mesh): 77 s on 16 vCPUs (AMD EPYC).", "Our DFT code, r²SCAN single point with band energies (16 atoms, 4×4×4 k-mesh, bands at 4 k-points): 15 s on 4 vCPUs (AMD EPYC).", "Our DFT code, r²SCAN DFPT permittivity and Born charges with their ground state (16 atoms, 3×3×3 k-mesh): 2.1 min on 16 vCPUs (AMD EPYC).", "Our DFT code, r²SCAN DFPT Γ-point phonons with their ground state (16 atoms, 3×3×3 k-mesh): 19 min on 16 vCPUs (AMD EPYC).", "pydefect, finite-size charge corrections, 12 runs: 2 to 3 s each on 4 vCPUs (AMD EPYC), summing to 30 s.", "Its runs, timed or not, include those on the perfect crystal, and the semilocal search for the defect's structures."]}}